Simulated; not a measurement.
{"formula": "BaO", "space_group": "Fm-3m", "property": "vacancy", "of": {"defect": "Ba vacancy", "charge": 0}, "method": {"name": "r²SCAN supercell, relaxed in a fixed cell", "program": "dft", "known_error": "In 25 pure metals the vacancy's energy was 0.3 eV from the measured one on average and up to 1.1 eV off, and five vacancies other than O's in compounds with a gap were 0.2 to 1.1 eV too low; no alloy or metallic compound was checked, and of magnetic compounds only two oxides, whose O vacancies were 0.3 and 0.9 eV too high."}, "notes": ["It is in a supercell of 64 atoms that repeats every 11.1 Å.", "In the compound the chemical potential of Ba is at most its element's, and wherever it is lower, the vacancy costs less by as much.", "Only the neutral defect was calculated, though in a crystal with a gap a charged one may cost less.", "The remaining notes are on the crystal's structure and ground state.", "The gap in r²SCAN is typically 20 to 30% too narrow, by our tests."], "caution": "Some of these results are doubtful; see the notes after them.", "values": {"formation_energy_with_its_atom_put_in_its_element_eV": 6.87, "the_same_with_no_atom_moved_eV": 8.27, "element_as": "bcc Ba (space group Im-3m)", "change_of_net_moment_muB": null}, "structure": {"cell": {"a": 5.544}, "sites": [["Ba", "4a", 0, 0, 0], ["O", "4b", 0.5, 0.5, 0.5]], "relaxed_in": "r²SCAN", "starting_structure": "a measured one from the Crystallography Open Database"}, "ground_state": {"method": "r²SCAN", "program": "dft", "energy_above_hull_meV_per_atom": 0, "magnetic_order": "none"}, "notes_on_the_results": {"notes": ["Relaxing moves the nearest atoms: 6 O by 0.26 Å outwards.", "It has a moment of 1.72 μB. This cell's electrons don't divide between the spins in whole numbers, as a lone defect's would, so its moment is unsure. The crystal's gap in r²SCAN is 2.38 eV, and the vacancy leaves 2.0 holes in the valence band or near it. Electrons or holes crowd the band of so small a cell, and an estimate of that, 0.03 eV, has been taken off the energy.", "Many real oxides, nitrides and halides trap a hole on one or two anions beside a cation's vacancy, and a functional without exact exchange tends to spread it. So such a vacancy's empty levels may lie much deeper in the gap, and nothing here shows that it is a shallow acceptor.", "A learned potential (PET-OMat) gave DFT its first guess, and found no other low minimum by pushing the atoms around this vacancy. A further starting structure for DFT had a new bond between two of the vacancy's anions. That gave no clearly lower form. Also relaxed: the same site from a starting structure with bonded anions, 1.07 eV higher (its largest move is O's 1.20 Å and its shortest new contact is O–O at 1.52 Å)."]}, "run_times": {"this_property": ["The learned potential PET-OMat, relaxations of a supercell with a vacancy (63 atoms, 1 defect position): 31 s on 16 vCPUs (AMD EPYC).", "r²SCAN relaxation in a fixed cell, 4 runs (4 k-points): from 14 s (64 atoms, 3 steps) to 37 s (63 atoms, 9 steps) on 16 vCPUs (AMD EPYC), summing to 1.7 min.", "r²SCAN single point, 5 runs: from 4 s (2 atoms, 128 k-points) to 49 s (63 atoms, 4 k-points, spin-polarised) on 4 vCPUs (AMD EPYC), summing to 2.2 min.", "r²SCAN single point, 5 runs (63 atoms, spin-polarised): from 22 s (4 k-points) to 27 s (3×3×3 k-mesh) on 16 vCPUs (AMD EPYC), summing to 2.0 min.", "Together these used 77 vCPU-minutes.", "Its runs, timed or not, include those on the perfect crystal, but not any shared ones behind its element's energy."]}}